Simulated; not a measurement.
{"formula": "RbAgSe4", "space_group": "P2_12_12_1", "property": "point defect", "of": {"defect": "Rb vacancy"}, "method": {"name": "r²SCAN+rVV10 supercell at one k-point, searched from several starting structures in PBEsol, corrected for its size, and set against HSE06's band edges", "program": "VASP 6.6.1, with our DFT code for the band edges and the permittivity, and pydefect 0.10.1 for the correction"}, "notes": ["Charges from +3 to −1 were calculated, in a supercell of 48 atoms whose images lie 10.6 Å apart. There, at one mean-value k-point, away from Γ, VASP relaxed twelve defect structures with PBEsol, and then, with r²SCAN+rVV10, the best at each charge that the defect held. A relaxation stops, often at its first step in the second functional, once it is predicted to gain under 4 meV more in the first or 8 meV in the second, and that gain is counted. One that runs out of steps may have up to 50 meV left. The size correction (after Kumagai and Oba) uses a static permittivity of 8.6 to 9.8 by axis.", "The remaining notes are on the crystal's structure and ground state.", "r²SCAN+rVV10 puts Cu's and Ag's filled d levels too high, so such a compound's gap is typically 0.6 to 1.1 eV too narrow, and can close."], "caution": "Some of these results are doubtful; see the notes after them.", "structure": {"cell": {"a": 5.765, "b": 8.852, "c": 13.274}, "sites": [["Rb", "4a", 0.1654, 0.055, 0.3388], ["Ag", "4a", 0.0353, 0.1349, 0.0661], ["Se", "4a", 0.0873, 0.5799, 0.9227], ["Se", "4a", 0.1301, 0.6825, 0.6153], ["Se", "4a", 0.135, 0.3626, 0.8168], ["Se", "4a", 0.1917, 0.8617, 0.1034]], "relaxed_in": "r²SCAN+rVV10", "starting_structure": "a measured one from the Crystallography Open Database"}, "values": {"host_band_gap_eV": 1.95, "stable_charges": [0, -1], "further_charges_may_be_stable": true, "transition_levels": [{"charges": "0/-1", "above_valence_band_eV": 0.12, "below_conduction_band_eV": 1.83, "kind": "probably a shallow acceptor"}], "formation_energy_with_fermi_level_at_valence_band_top_eV": {"0": 1.46, "-1": 1.58}, "formation_energy_with_fermi_level_in_mid_gap_eV": 0.61, "growth_for_these_energies": {"favours_the_defect": "most", "chemical_potentials_from_elements_at_0_K_eV": {"Rb": -2.4}, "in_equilibrium_with": ["solid AgSe₂ (structure by analogy)", "solid Rb₂Se₅ from the Materials Project", "solid RbAg₃Se₂ from the Materials Project"]}, "unpaired_electrons": {"0": 1, "-1": 0}}, "ground_state": {"method": "r²SCAN+rVV10", "program": "our DFT code", "energy_above_hull_meV_per_atom": 0, "magnetic_order": "none"}, "notes_on_the_results": {"notes": ["Aligned by the mean electrostatic potential, HSE06's valence-band top lies 0.32 eV below r²SCAN+rVV10's, and its conduction-band bottom 0.28 eV above r²SCAN+rVV10's, whose gap is 1.35 eV with the supercell's settings. Unless it is said below, a deep level stays put while those edges move, so its depth changes by that edge's shift.", "At a charge of 0 the hole has a wide orbital made of the band's own states, so that hole's energy is counted from the valence-band top, and moves with it from r²SCAN to HSE06.", "At a charge of 0, with one unpaired electron and 40% of the atoms' spin on seven Se, its 11 nearest Se (at first 3.46 to 3.95 Å away) move by up to 0.1 Å outwards and 0.2 Å inwards, and its 3 nearest Ag (at first 3.76 to 4.09 Å away) move about 0.05 Å inwards. At a charge of −1, its 11 nearest Se (at first 3.46 to 3.95 Å away) move about 0.05 Å inwards, and its 3 nearest Ag (at first 3.76 to 4.09 Å away) move about 0.05 Å inwards.", "The charge +1 would be stable if its energy weren't taken to move with the valence-band top from r²SCAN to HSE06. In our runs HSE06 gave about two thirds of such defects a positive charge, so any level near that band may be wrong, and +1 may be stable.", "With the Fermi level at the valence-band top, the formation energy is 1.60 eV at a charge of +1. By these runs that charge is never stable, and in a larger cell the defect may not keep it.", "With the Fermi level less than 0.37 eV below the conduction-band bottom its energy is below zero, so it would form until it had pushed the Fermi level back.", "The level (0/−1) is probably shallow, since nearly all of its depth is the correction for the cell's size."], "on_the_method": {"known_error": "This sort of defect wasn't checked systematically, but donors' levels deeper than 0.1 eV were 0.4 eV from measured ones on average, and anion vacancies' 0.6 eV; formation energies were 0.5 eV off for Schottky and Frenkel pairs, nearly all in halides, and a like calculation of neutral oxygen vacancies was 0.8 eV off."}}, "run_times": {"this_property": ["Our DFT code, r²SCAN single point (24 atoms, 16 k-points): 30 s on 4 vCPUs (AMD EPYC).", "Our DFT code, r²SCAN single point (24 atoms, 60 k-points): 22 s on 16 vCPUs (AMD EPYC).", "Our DFT code, r²SCAN single point with band energies, 2 runs (24 atoms, 16 k-points): 21 s (bands at 21 k-points) and 38 s (bands at 43 k-points) on 16 vCPUs (AMD EPYC).", "Our DFT code, r²SCAN single point with band energies, 2 runs (24 atoms): 36 s (16 k-points, bands at 6 k-points) and 49 s (32 k-points, bands at 4 k-points) on 4 vCPUs (AMD EPYC).", "Our DFT code, HSE06 single point with band energies (24 atoms, 16 k-points, bands at 3 k-points): 4.8 min on 32 vCPUs (AMD EPYC).", "Our DFT code, r²SCAN DFPT Γ-point phonons, permittivity and Born charges with their ground state (24 atoms, 36 k-points, further k-points of its own for the field's response): 6.9 min on 16 vCPUs (AMD EPYC).", "pydefect, finite-size charge corrections, 11 runs: 2 to 3 s each on 4 vCPUs (AMD EPYC), summing to 23 s.", "Its runs, timed or not, include those on the perfect crystal, and any on an element, but not those behind its hull of competing phases."]}}